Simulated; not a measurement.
{"formula": "K2NpMoO6", "space_group": "I4/mmm", "property": "a calculation that gave no result", "of": {"calculation": "a fit to the energies of spin orders", "settings": {"transition": "Néel"}}, "method": {"name": "a fit to the energies of spin orders, for the crystal as relaxed in r²SCAN+U (U = 1 eV on Np and 2.7 eV on Mo)", "program": "The DFT code for the ground state"}, "notes": ["The remaining notes are on the crystal's structure and ground state.", "The ground state's moments on neptunium are the spins alone, without the orbital moments that spin–orbit coupling brings. The real moments on neptunium, and their order, may be quite different, or they may vanish.", "The gap in r²SCAN+U may be too narrow, but a U on Mo or W can also open a gap in a crystal that is really a metal.", "r²SCAN+U can choose the wrong magnetic order, or give one to a crystal that really has none.", "With a U, an order of the d orbitals can distort a crystal far more than it really does."], "structure": {"cell": {"a": 5.806, "c": 8.22}, "sites": [["K", "4d", 0, 0.5, 0.25], ["Np", "2a", 0, 0, 0], ["Mo", "2b", 0, 0, 0.5], ["O", "4e", 0, 0, 0.2452], ["O", "8h", 0.2567, 0.2567, 0]], "relaxed_in": "r²SCAN+U (U = 1 eV on Np and 2.7 eV on Mo)", "starting_structure": "a calculated one from the Alexandria database"}, "ground_state": {"method": "r²SCAN+U", "program": "dft", "energy_above_hull_meV_per_atom": 168, "magnetic_order": "antiferromagnetic"}, "notes_on_the_results": {"notes": ["The calculation in r²SCAN+U (U = 1 eV on Np and 2.7 eV on Mo) gave no ordering temperature. The couplings were to be fitted to the energies of collinear orders. 12 runs were made, in cells of up to 40 atoms, of which 4 are left out, for moments that changed their sizes or directions. The k-meshes have 36 to 64 points. That leaves too few to fix the couplings, so there are no values. Spins that turn over or change size with their order don't follow a Heisenberg model.", "The remaining notes are on the crystal's structure and ground state.", "The crystal's structure is within 0.1 Å of space group Fm-3m.", "The crystal's relaxation began in space group Fm-3m with 10 atoms in the primitive cell, and didn't keep that symmetry."]}, "run_times": {"this_calculation": ["r²SCAN+U single point, 6 runs (20 atoms, 64 k-points, spin-polarised): 69 s to 2.1 min each on 4 vCPUs (Intel Xeon), summing to 9.6 min.", "r²SCAN+U single point, 6 runs (40 atoms, 36 k-points, spin-polarised): 18 to 63 s each on 16 vCPUs, summing to 4.9 min.", "Together these used 2.0 vCPU-hours."]}}